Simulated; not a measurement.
{"title": "Solution and diffusion of O in amorphous TiB₂", "host": "amorphous TiB₂", "guest": "O", "method": "Plane-wave PAW DFT in VASP 6.6.1, as means over periodic cells of 100 to 120 atoms that learned potentials quenched. The learned potential PET-MAD-S 1.6 mapped the guest's sites and hops. r²SCAN chose among them, and relaxed the lowest site and the highest saddle. PBEsol and RPBE are single points on those structures, scaled to their own volumes of the host, and may themselves prefer others. The searches, relaxations and vibrations used 400 eV, the k-point (¼, ¼, ¼), Gaussian smearing of 0.15 eV and, for most elements, cheaper PAW files. The final single points used 500 eV, a shifted 2×2×2 mesh and smearing of 0.1 eV, extrapolated to none, with the files B_GW, O_GW_new, Ti_sv. Atoms were moved without spin. r²SCAN's final run was repeated from starting moments for the glass alone, and for another structure if that or a rough test of its own gained over 0.01 eV. The lower counts, and the other methods have no spin. r²SCAN favours moments, so a few μB in a cell needn't mean that the real glass is magnetic. The potential's own forces on the glass alone were subtracted from it, and we added weak springs against the glass's rearrangements, which it puts too low. Sites and tops were ranked by DFT's single points, less the potential's estimate of their further relaxation, and it also chose the steps of DFT's relaxations. The highest saddle was converged on DFT's forces, has a negative curvature along its mode, and was relaxed to both sides. The energies of the other sites and tops are r²SCAN's single points at structures that the potential relaxed, and so are too high, and can lie over the converged saddle. The chain's neighbours and jumps are all the potential's, and its sample of places is spread evenly over the potential's ranking.", "lab_check": "This sort of case hasn't been checked against measurements. For H in metallic glasses, the same calculation mostly gave barriers that were too high, by 30 to 80%, and too low a D.", "known_errors": "Six cells with H, O or F were repeated in r²SCAN in four ways: on a 3×3×3 mesh, at 600 eV with more exact PAW files, relaxed on the final settings, and in a second program (our DFT code). The activation energy of diffusion moved by at most 0.08 eV or 6%, and the solution energy by at most 0.03 eV or 14% for H, and 0.11 eV or 3% for O and F. The search can err by more. A harder map, from another seed, changed neither energy in three cells with H. In six with O or F it left the solution energy alone, and changed the activation energy by −7 to +3%, or once by −13% through a fall of the glass's own. In three with Cl it moved the solution energy by −0.9 to +0.2 eV (up to 70%), and the activation energy by −8 to +39%. Relaxing four more sites in DFT gave a lower total energy in 2 of 12 cells with O or F, by 8 and 24% of the activation energy, perhaps through falls of the glass's own. No other guest had these tests. They came before a further search, with the guest in each host atom's place, which a cell names if it had it. Between the cells of one glass, the activation energy of diffusion has a standard deviation of about 15%. The solution energy's is 0.06 eV for H in alloys and 0.2 eV in nitrides and carbides (of a typical 0.4 eV), 0.2 to 0.3 eV for N, O and F (about 10%), 0.3 to 0.4 eV for B, C and Cl (35 to 50%), and 0.2, 0.45 and 0.7 eV for He, S and Ar (about 20%). Br's is 0.7 eV, as large as its typical value. A smaller difference between two hosts may be chance.", "the_host": {"cells": "3 periodic cells with no surface, chosen from four or five for a low energy and no strong Bragg peak, though so small a cell can be partly ordered or demixed. Learned potentials quenched them from the melt (NEP89, under 1 GPa, at about 100 and 500 K/ps). The learned PET-MAD-S 1.6 annealed each briefly and kept whichever of 450 or more local disturbances, swaps of unlike atoms among them, lowered it, and r²SCAN relaxed it to about zero stress, in our DFT code, which also gave its density and modulus. Such a glass can still settle further, and a deposited film can be more porous, less pure or crystalline.", "atoms_in_a_cell": {"B": 80, "Ti": 40}, "density_g_cm3": 4.17, "rough_bulk_modulus_GPa": 210.0}, "definitions": "The guest is one added, neutral atom in a cell of fixed size. No atom is taken out, so a slow reaction with the film could end lower. Its solution energy is that of the lowest site found, over the glass and one atom's share of triplet O₂ gas, in the same method. The activation energy of permeation is that of the highest saddle on the lowest chain of hops found that repeats without end, in whichever direction is easiest, from the same zero, and can be negative. That of diffusion is the difference of the two. Both are for a dilute guest that has found the lowest site, with no pores, surfaces or other guests, and none of the three includes vibrations. A chain restores the glass once in each period, so any easier way that leaves it changed, as by trading places with its atoms, is missed. Sites at which the potential shows that the glass has had a fall of its own aren't used. Where DFT still finds that the glass's moves at the site or the saddle lower it without the guest, that energy counts from the lower glass. The guest's own damage can hide such a fall, and none is taken out of the total energies of the chain and the other places. Vibrations are the guest's own, harmonic, with the host held, and at the saddle the two highest count. All three can be real there, since the unstable mode also moves the host. A zero-point term is to be added to its energy. D can be off by several orders of magnitude, and by most when cold. It's the chain's mean squared jump times the quantum harmonic rate from the lowest site over the highest saddle, with no tunnelling, no other sites filled and no other saddles. Its mean over the cells is geometric. A partial volume comes from the rise in pressure and the host's rough bulk modulus, and so does the estimated change at a relaxed volume, which isn't included in any value. Neighbours are at most 15% farther than the nearest atom, or 28% once each distance is divided by the sum of the two covalent radii. atoms_near gives the x, y and z from the guest, in Å, of the atoms within 3.4 Å. Charges are Bader's.", "means_over_the_cells": {"solution_energy_eV": {"r²SCAN": -3.93, "PBEsol": -3.69, "RPBE": -3.17}, "zero-point_terms_eV": {"r²SCAN": {"solution_energy": 0.05, "activation_energy_of_diffusion": -0.03}}, "log10_of_D_in_m²_per_s": {"25 °C": {"r²SCAN": -68.5, "PBEsol": -63.9, "RPBE": -63.1, "spread": 5.4}, "100 °C": {"r²SCAN": -56.0, "PBEsol": -52.4, "RPBE": -51.7, "spread": 4.3}, "400 °C": {"r²SCAN": -34.0, "PBEsol": -32.0, "RPBE": -31.6, "spread": 2.4}}, "log10_of_the_ideal_gas's_pressure_in_bar_that_half_fills_the_lowest_site": {"25 °C": {"r²SCAN": -122.4, "PBEsol": -114.2, "RPBE": -96.7, "spread": 25.8}, "100 °C": {"r²SCAN": -95.9, "PBEsol": -89.3, "RPBE": -75.3, "spread": 20.6}, "400 °C": {"r²SCAN": -48.9, "PBEsol": -45.2, "RPBE": -37.4, "spread": 11.4}}}, "methods'_spread_as_a_%_of_the_activation_energy_of_diffusion": 9, "by_cell": {"cell 1": {"search": "On the potential, 220 starts, 100 shakes of the lower sites and 722 rough paths gave sites at 106 places over 1 Å apart, and 43 saddles. No saddles were found to join 55 of the paths that were refined, which count by their highest points. Of its 328 minima, 147 weren't used, as the glass there had made a move that, on the potential, also lowers it without the guest. In its further search for the lowest site, 2152 starts had the guest in a host atom's place, and that atom in a hole beside it.", "solution_energy_eV": {"r²SCAN": -4.23, "PBEsol": -3.85, "RPBE": -3.38}, "r²SCAN": {"lowest_site": {"neighbours_Å": "Ti 1.96, Ti 1.98, Ti 1.99, Ti 2.11, Ti 2.11", "charge_e": -1.33, "cell's_moment_μB": {"with_the_guest": 0.0, "glass_alone": 0.0}, "wavenumbers_per_cm": "484, 542, 596", "partial_volume_Å³": 8.5, "estimated_change_at_a_relaxed_volume_eV": -0.04, "host's_largest_move_Å": "B 1.81", "without_the_guest": "the glass relaxes to another state, at -0.09 eV on the searches' settings, and with only some of those moves to one at -0.18"}, "highest_saddle": {"neighbours_Å": "B 1.45, Ti 1.95, Ti 2.06, Ti 2.43", "charge_e": -1.46, "cell's_moment_μB": {"with_the_guest": 0.0, "glass_alone": 0.0}, "wavenumbers_per_cm": "265i, 428, 723", "partial_volume_Å³": 11.5, "estimated_change_at_a_relaxed_volume_eV": -0.06, "host's_largest_move_Å": "B 0.63", "without_the_guest": "the glass relaxes to another state, at -1.02 eV on the searches' settings"}, "total_energies_over_the_lowest_site's_on_the_searches'_settings_eV": {"an_even_sample_of_the_places": [["1 B, 4 Ti", 1.28], ["1 B, 4 Ti", 2.32], ["1 B, 3 Ti", 2.69], ["1 B, 3 Ti", 3.15], ["1 B, 3 Ti", 3.71], ["2 B, 3 Ti", 3.39], ["2 B, 3 Ti", 4.16], ["1 B, 3 Ti", 4.47], ["2 B, 2 Ti", 5.22], ["1 B, 3 Ti", 5.43]], "one_period_of_the_chain": [{"from": "2 B, 3 Ti", "site_eV": 3.66, "jump_Å": 1.4, "through": "1 B, 3 Ti", "converged_saddle_eV": 3.95}, {"from": "2 B, 3 Ti", "site_eV": 3.6, "jump_Å": 2.3, "through": "2 B, 3 Ti", "converged_saddle_eV": 3.77}, {"from": "1 B, 5 Ti", "site_eV": 2.11, "jump_Å": 2.0, "through": "3 Ti", "top_eV": 3.6}, {"from": "4 Ti", "site_eV": 2.63, "jump_Å": 0.1, "through": "4 Ti", "top_eV": 2.81}, {"from": "4 Ti", "site_eV": 2.76, "jump_Å": 0.1, "through": "4 Ti", "rough_path's_top_eV": 2.74}, {"from": "4 Ti", "site_eV": 2.53, "jump_Å": 1.2, "through": "1 B, 4 Ti", "top_eV": 2.87}, {"from": "1 B, 4 Ti", "site_eV": 1.1, "jump_Å": 2.0, "through": "1 B, 3 Ti", "top_eV": 3.03}, {"from": "1 B, 4 Ti", "site_eV": 1.57, "jump_Å": 0.0, "through": "1 B, 4 Ti", "top_eV": 1.54}, {"from": "1 B, 4 Ti", "site_eV": 1.28, "jump_Å": 3.7, "through": "1 B, 3 Ti", "rough_path's_top_eV": 2.67}, {"from": "1 B, 4 Ti", "site_eV": 2.37, "jump_Å": 1.6, "through": "1 B, 3 Ti", "rough_path's_top_eV": 2.82}, {"from": "1 B, 3 Ti", "site_eV": 2.62, "jump_Å": 0.5, "through": "1 B, 4 Ti", "rough_path's_top_eV": 2.98}, {"from": "1 B, 3 Ti", "site_eV": 1.66, "jump_Å": 2.7, "through": "3 Ti", "rough_path's_top_eV": 2.61}, {"from": "5 Ti", "site_eV": 0.53, "jump_Å": 1.0, "through": "1 B, 4 Ti", "rough_path's_top_eV": 1.48}, {"from": "1 B, 4 Ti", "site_eV": 1.4, "jump_Å": 0.4, "through": "1 B, 4 Ti", "rough_path's_top_eV": 1.5}, {"from": "4 Ti", "site_eV": 0.97, "jump_Å": 0.0, "saddle": "none on the potential"}, {"from": "4 Ti", "site_eV": 0.86, "jump_Å": 1.2, "through": "1 B, 4 Ti", "rough_path's_top_eV": 1.45}, {"from": "1 B, 4 Ti", "site_eV": 1.24, "jump_Å": 2.1, "through": "1 B, 3 Ti", "rough_path's_top_eV": 2.2}, {"from": "2 B, 3 Ti", "site_eV": 1.84, "jump_Å": 0.3, "through": "1 B, 3 Ti", "top_eV": 2.03}, {"from": "1 B, 3 Ti", "site_eV": 1.97, "jump_Å": 0.0, "through": "1 B, 3 Ti", "top_eV": 1.98}, {"from": "1 B, 3 Ti", "site_eV": 1.88, "jump_Å": 3.5, "through": "2 B, 4 Ti", "rough_path's_top_eV": 4.08}, {"from": "1 B, 4 Ti", "site_eV": 3.07, "jump_Å": 1.7, "through": "1 B, 3 Ti", "rough_path's_top_eV": 4.24}, {"from": "2 B, 3 Ti", "site_eV": 4.02, "jump_Å": 1.4, "through": "1 B, 2 Ti", "rough_path's_top_eV": 4.29}]}}}, "cell 2": {"search": "On the potential, 220 starts, 100 shakes of the lower sites and 793 rough paths gave sites at 140 places over 1 Å apart, and 86 saddles. No saddles were found to join 59 of the paths that were refined, which count by their highest points. Of its 304 minima, 32 weren't used, as the glass there had made a move that, on the potential, also lowers it without the guest. In its further search for the lowest site, 2093 starts had the guest in a host atom's place, and that atom in a hole beside it.", "solution_energy_eV": {"r²SCAN": -3.62, "PBEsol": -3.44, "RPBE": -2.95}, "r²SCAN": {"lowest_site": {"neighbours_Å": "B 1.47, Ti 1.96, Ti 1.97, Ti 2.04", "charge_e": -1.49, "cell's_moment_μB": {"with_the_guest": 0.0, "glass_alone": 0.0}, "wavenumbers_per_cm": "469, 576, 673", "partial_volume_Å³": 8.3, "estimated_change_at_a_relaxed_volume_eV": -0.06, "host's_largest_move_Å": "B 1.07", "without_the_guest": "the glass relaxes back"}, "highest_saddle": {"neighbours_Å": "B 1.36, Ti 1.90, Ti 2.04, Ti 2.40", "charge_e": -1.53, "cell's_moment_μB": {"with_the_guest": 0.0, "glass_alone": 0.0}, "wavenumbers_per_cm": "169i, 469, 897", "partial_volume_Å³": 9.5, "estimated_change_at_a_relaxed_volume_eV": -0.07, "host's_largest_move_Å": "B 1.51", "without_the_guest": "the glass relaxes to another state, at +0.20 eV on the searches' settings"}, "total_energies_over_the_lowest_site's_on_the_searches'_settings_eV": {"an_even_sample_of_the_places": [["4 Ti", 1.47], ["4 Ti", 1.87], ["2 B, 2 Ti", 1.98], ["1 B, 3 Ti", 2.22], ["2 B, 3 Ti", 2.95], ["2 B, 3 Ti", 3.12], ["1 B, 3 Ti", 3.13], ["1 B, 3 Ti", 3.99], ["2 B, 6 Ti", 4.18], ["1 B, 3 Ti", 5.25]], "one_period_of_the_chain": [{"from": "1 B, 3 Ti", "site_eV": 2.2, "jump_Å": 0.9, "through": "1 B, 2 Ti", "converged_saddle_eV": 2.99}, {"from": "1 B, 3 Ti", "site_eV": 3.15, "jump_Å": 1.3, "saddle": "none on the potential"}, {"from": "1 B, 4 Ti", "site_eV": 1.99, "jump_Å": 2.2, "through": "1 B, 3 Ti", "rough_path's_top_eV": 2.67}, {"from": "1 B, 4 Ti", "site_eV": 1.58, "jump_Å": 1.9, "through": "1 B, 3 Ti", "top_eV": 2.04}, {"from": "1 B, 3 Ti", "site_eV": 1.07, "jump_Å": 0.7, "through": "1 B, 3 Ti", "rough_path's_top_eV": 1.29}, {"from": "1 B, 2 Ti", "site_eV": 1.08, "jump_Å": 1.7, "through": "1 B, 3 Ti", "rough_path's_top_eV": 1.23}, {"from": "1 B, 2 Ti", "site_eV": 1.0, "jump_Å": 2.1, "through": "1 B, 3 Ti", "rough_path's_top_eV": 1.6}, {"from": "1 B, 3 Ti", "site_eV": 1.14, "jump_Å": 2.1, "through": "1 B, 2 Ti", "rough_path's_top_eV": 1.73}, {"from": "1 B, 1 Ti", "site_eV": 1.41, "jump_Å": 0.9, "through": "2 B, 3 Ti", "rough_path's_top_eV": 2.44}, {"from": "2 B, 3 Ti", "site_eV": 2.51, "jump_Å": 1.5, "through": "2 B, 1 Ti", "top_eV": 2.71}, {"from": "2 B, 2 Ti", "site_eV": 1.88, "jump_Å": 0.0, "through": "2 B, 2 Ti", "top_eV": 1.9}, {"from": "2 B, 2 Ti", "site_eV": 2.04, "jump_Å": 2.0, "through": "1 B, 2 Ti", "top_eV": 2.63}, {"from": "4 Ti", "site_eV": 1.24, "jump_Å": 1.2, "through": "1 B, 3 Ti", "rough_path's_top_eV": 1.33}, {"from": "1 B, 3 Ti", "site_eV": 0.93, "jump_Å": 0.4, "through": "1 B, 3 Ti", "top_eV": 0.94}, {"from": "1 B, 3 Ti", "site_eV": 0.83, "jump_Å": 2.1, "through": "3 Ti", "rough_path's_top_eV": 2.34}, {"from": "1 B, 4 Ti", "site_eV": 2.15, "jump_Å": 1.9, "through": "3 Ti", "rough_path's_top_eV": 2.06}, {"from": "1 B, 4 Ti", "site_eV": 1.24, "jump_Å": 0.3, "through": "1 B, 4 Ti", "top_eV": 1.22}, {"from": "4 Ti", "site_eV": 1.09, "jump_Å": 1.1, "through": "1 B, 4 Ti", "top_eV": 2.36}, {"from": "1 B, 3 Ti", "site_eV": 2.33, "jump_Å": 0.8, "through": "1 B, 3 Ti", "top_eV": 2.3}, {"from": "1 B, 4 Ti", "site_eV": 2.1, "jump_Å": 1.4, "through": "1 B, 3 Ti", "top_eV": 2.39}, {"from": "1 B, 4 Ti", "site_eV": 1.05, "jump_Å": 0.0, "through": "1 B, 4 Ti", "top_eV": 1.51}, {"from": "1 B, 4 Ti", "site_eV": 1.3, "jump_Å": 1.6, "through": "1 B, 3 Ti", "top_eV": 3.1}]}}}, "cell 3": {"search": "On the potential, 220 starts, 100 shakes of the lower sites and 195 rough paths gave sites at 147 places over 1 Å apart, and 20 saddles. No saddles were found to join 4 of the paths that were refined, which count by their highest points. In its further search for the lowest site, 2145 starts had the guest in a host atom's place, and that atom in a hole beside it.", "solution_energy_eV": {"r²SCAN": -3.94, "PBEsol": -3.77, "RPBE": -3.18}, "r²SCAN": {"lowest_site": {"neighbours_Å": "Ti 1.92, Ti 1.96, Ti 1.99, Ti 2.12", "charge_e": -1.31, "cell's_moment_μB": {"with_the_guest": 0.0, "glass_alone": 0.0}, "wavenumbers_per_cm": "261, 411, 665", "partial_volume_Å³": 5.4, "estimated_change_at_a_relaxed_volume_eV": -0.04, "host's_largest_move_Å": "Ti 0.19", "without_the_guest": "the glass relaxes back", "atoms_near": "Ti 0.22 -0.96 -1.65; Ti -0.74 1.38 1.18; Ti 1.81 -0.35 0.76; Ti -1.35 -1.43 0.79; Ti 1.55 1.84 -1.21; B 1.50 1.89 1.43; B 0.28 -2.77 -0.36; B -2.07 -1.24 -1.54; B 0.93 0.76 2.66; B -0.55 -0.35 2.84; Ti -2.49 1.14 -1.07; B -0.80 2.69 -0.94; B 2.48 -0.36 -1.82; B -1.16 -2.65 -1.13; B -3.00 0.18 0.92; B 0.72 -2.77 1.34; B -1.62 -0.20 -2.87; B 1.45 0.47 -3.02"}, "highest_saddle": {"neighbours_Å": "B 1.75, Ti 2.00, Ti 2.02, Ti 2.02", "charge_e": -1.31, "cell's_moment_μB": {"with_the_guest": 0.0, "glass_alone": 0.0}, "wavenumbers_per_cm": "199i, 394, 555", "partial_volume_Å³": 6.5, "estimated_change_at_a_relaxed_volume_eV": -0.05, "host's_largest_move_Å": "B 0.25", "without_the_guest": "the glass relaxes back", "atoms_near": "B 1.60 0.66 0.27; Ti -0.44 -1.23 -1.52; Ti 0.39 -1.55 1.23; Ti -0.54 1.58 1.14; B -1.50 1.12 -1.22; B 1.91 -0.56 -1.17; B 1.50 0.51 2.10; B -1.34 -0.41 2.24; Ti 0.60 1.19 -2.30; Ti -2.70 -0.25 0.38; B -0.61 2.55 -1.19; B 0.09 0.12 2.90; B -1.80 -2.46 -0.22; B 1.51 2.15 1.63; B -2.25 0.05 -2.24; B -2.50 2.08 -0.22; B -0.28 -3.26 -0.71; Ti 1.53 3.00 -0.43"}, "total_energies_over_the_lowest_site's_on_the_searches'_settings_eV": {"an_even_sample_of_the_places": [["1 B, 4 Ti", 1.39], ["1 B, 4 Ti", 2.47], ["1 B, 3 Ti", 2.33], ["2 B, 2 Ti", 2.64], ["2 B, 3 Ti", 2.95], ["1 B, 3 Ti", 3.4], ["1 B, 3 Ti", 3.74], ["2 B, 3 Ti", 3.89], ["2 B, 3 Ti", 4.6], ["2 B, 3 Ti", 4.87]], "one_period_of_the_chain": [{"from": "1 B, 4 Ti", "site_eV": 1.66, "jump_Å": 1.1, "through": "1 B, 4 Ti", "converged_saddle_eV": 3.11}, {"from": "1 B, 3 Ti", "site_eV": 3.07, "jump_Å": 1.9, "through": "1 B, 3 Ti", "top_eV": 3.04}, {"from": "2 B, 3 Ti", "site_eV": 2.35, "jump_Å": 1.5, "through": "1 B, 4 Ti", "top_eV": 3.17}, {"from": "2 B, 4 Ti", "site_eV": 2.51, "jump_Å": 0.6, "saddle": "none on the potential"}, {"from": "1 B, 4 Ti", "site_eV": 1.65, "jump_Å": 2.0, "through": "1 B, 3 Ti", "top_eV": 2.67}, {"from": "1 B, 4 Ti", "site_eV": 2.18, "jump_Å": 1.4, "saddle": "none on the potential"}, {"from": "4 Ti", "site_eV": 0.09, "jump_Å": 2.1, "through": "1 B, 3 Ti", "top_eV": 2.78}, {"from": "1 B, 3 Ti", "site_eV": 1.7, "jump_Å": 1.5, "through": "1 B, 3 Ti", "top_eV": 2.36}, {"from": "1 B, 4 Ti", "site_eV": 1.15, "jump_Å": 0.5, "through": "2 B, 4 Ti", "top_eV": 1.96}, {"from": "1 B, 4 Ti", "site_eV": 1.9, "jump_Å": 0.8, "through": "1 B, 3 Ti", "top_eV": 1.92}, {"from": "1 B, 4 Ti", "site_eV": 1.69, "jump_Å": 1.1, "through": "2 B, 4 Ti", "top_eV": 2.17}]}}}}, "doubts": ["Some of these results are doubtful; see the notes after them."], "notes_on_the_results": {"doubts": ["In cell 1, some or all of the glass's moves at the lowest site lead, without the guest, to a state 0.07 eV lower in r²SCAN. That energy counts from the lower glass, and the values that rest on it are unsure by as much.", "In cell 1, some or all of the glass's moves at the highest saddle lead, without the guest, to a state 0.98 eV lower in r²SCAN. That energy counts from the lower glass, and the values that rest on it are unsure by as much.", "In cell 1, at the lowest site one of the host's B atoms has moved 1.8 Å, to another place. The search can miss lower sites of that sort, and the way to this one wasn't calculated.", "In cell 1, a hop that seemed lower was passed over, as DFT's runs on it didn't converge, so a lower chain may be missed."]}, "run_times": ["r²SCAN relaxation of the glass alone, in VASP, 3 runs (120 atoms): 242 to 388 s each on 16 vCPUs (AMD EPYC, Intel Xeon).", "a map of the guest's sites and hops on the learned potential PET-MAD-S 1.6, 3 runs (121 atoms): 3,392 to 7,860 s each on 32 vCPUs (AMD EPYC, Intel Xeon).", "r²SCAN single points, relaxations and vibrations at the guest's sites, in VASP, 4 runs (121 atoms): 1,279 to 2,644 s each on 32 vCPUs (AMD EPYC, Intel Xeon).", "final r²SCAN single point without spin, in VASP, 11 runs (120 to 121 atoms): 548 to 1,010 s each on 32 vCPUs (AMD EPYC, Intel Xeon).", "final r²SCAN single point with spin, in VASP, 3 runs (120 atoms): 922 to 1,408 s each on 32 vCPUs (AMD EPYC, Intel Xeon).", "r²SCAN single points with and without spin, in VASP, 8 runs (120 to 121 atoms): 385 to 1,622 s each on 16 vCPUs (AMD EPYC, Intel Xeon).", "final PBEsol single point without spin, in VASP, 11 runs (120 to 121 atoms): 181 to 311 s each on 32 vCPUs (AMD EPYC, Intel Xeon).", "final RPBE single point without spin, in VASP, 11 runs (120 to 121 atoms): 210 to 374 s each on 32 vCPUs (AMD EPYC, Intel Xeon).", "r²SCAN relaxation of the glass with its guest taken out, in VASP, 14 runs (120 atoms): 462 to 2,448 s each on 16 vCPUs (AMD EPYC, Intel Xeon).", "r²SCAN single points, saddles and vibrations along the guest's chains of hops, in VASP, 3 runs (121 atoms): 4,173 to 39,575 s each on 32 vCPUs (Intel Xeon).", "the guest in the host's atoms' places, on the learned potential PET-MAD-S 1.6, 3 runs (121 atoms): 4,241 to 7,427 s each on 32 vCPUs (Intel Xeon).", "r²SCAN single points of the guest's gas or crystal, in VASP (2 atoms): 526 s on 16 vCPUs (AMD EPYC).", "PBEsol single points of the guest's gas or crystal, in VASP (2 atoms): 488 s on 16 vCPUs (AMD EPYC).", "RPBE single points of the guest's gas or crystal, in VASP (2 atoms): 416 s on 16 vCPUs (AMD EPYC)."]}